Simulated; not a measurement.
{"series": "Core levels after adsorption of compounds of Ti on bare Rh(111)", "what_changes": "the ligands", "about": "These values are gathered from the members' own records, and the series may have further members that aren't given here. A pair of members is compared in the methods that have both. The methods disagree on it if two put it in opposite orders, each by more than any stated margin, and it's otherwise too close to tell if one is within that margin. Signs are counted likewise. A percentage is null where the mean size is within the margin. Agreement between methods doesn't show that they're right.", "quantities": [{"quantity": "Ti 2p3/2 binding energy from the Fermi level, in eV", "methods_and_checks": ["Plane-wave PAW DFT in VASP 6.6.1, as the difference of total energies with and without a core hole, corrected on a surface for the hole's periodic images. Each functional takes the same structure, which r²SCAN+rVV10 in our DFT code relaxed, mostly from a learned potential's proposal. Each element's binding energies are tied to one measured line, so the functionals' agreement on their size shows little, and it's their changes between members that test them. The runs have a frozen core, and on our test molecules r²SCAN's 2p shifts of Al, Si, P and S were on average 6 to 7% larger than all-electron PySCF's, by up to 0.6 eV, and some metals' were off by as large a share or more. A small shift whose initial- and final-state parts nearly cancel can be off by a larger one. A member with unlike atoms of an element gives the sort that its note names. Unless the quantity names an element, that atom can be of another element from one member to the next, as the one that binds comes first. Outside metals each face has its own zero, its vacuum level, so a change of binding energy between faces includes that of their potentials, and spectra wouldn't show it as it stands. Members can differ in their site and coverage, and their own records have the known errors."], "members": [{"member": "TiF4", "note": "2p3/2 of Ti in TiF4, bonded to 4 F, and to Rh of the surface; its own record has a doubt; its sort is unchecked against measurements. The runs have no spin, and for such a Ti cases with and without spin compare poorly.", "RPBE": 455.9, "PBEsol": 455.86}, {"member": "TiCl4", "note": "2p3/2 of Ti in TiCl4, bonded to 4 Cl, and to Rh of the surface; its own record has a doubt; its sort is unchecked against measurements. The runs have no spin, and for such a Ti cases with and without spin compare poorly.", "RPBE": 454.83, "PBEsol": 454.79}, {"member": "TiBr4", "note": "2p3/2 of Ti in TiBr4, bonded to 4 Br, and to 4 Rh of the surface; its own record has a doubt; its sort is unchecked against measurements. The runs have no spin, and for such a Ti cases with and without spin compare poorly.", "RPBE": 454.63, "PBEsol": 454.61}, {"member": "TiI4", "note": "The runs have no spin, and for such a Ti cases with and without spin compare poorly.", "RPBE": 454.43, "PBEsol": 454.42}, {"member": "Ti(OMe)4", "note": "2p3/2 of Ti in Ti(OMe)4, bonded to 4 O, and to Rh of the surface; its own record has a doubt; its sort is unchecked against measurements. The runs have no spin, and for such a Ti cases with and without spin compare poorly.", "RPBE": 455.32, "PBEsol": 455.25}]}, {"quantity": "shift of the named atom's line from the free molecule's, in eV", "methods_and_checks": ["Plane-wave PAW DFT in VASP 6.6.1, as the difference of total energies with and without a core hole, corrected on a surface for the hole's periodic images. Each functional takes the same structure, which r²SCAN+rVV10 in our DFT code relaxed, mostly from a learned potential's proposal. Each element's binding energies are tied to one measured line, so the functionals' agreement on their size shows little, and it's their changes between members that test them. The runs have a frozen core, and on our test molecules r²SCAN's 2p shifts of Al, Si, P and S were on average 6 to 7% larger than all-electron PySCF's, by up to 0.6 eV, and some metals' were off by as large a share or more. A small shift whose initial- and final-state parts nearly cancel can be off by a larger one. A member with unlike atoms of an element gives the sort that its note names. Unless the quantity names an element, that atom can be of another element from one member to the next, as the one that binds comes first. Outside metals each face has its own zero, its vacuum level, so a change of binding energy between faces includes that of their potentials, and spectra wouldn't show it as it stands. Members can differ in their site and coverage, and their own records have the known errors."], "members": [{"member": "TiF4", "note": "2p3/2 of Ti in TiF4, bonded to 4 F, and to Rh of the surface; counted from free TiF4's Ti bonded to 4 F; its own record has a doubt; its sort is unchecked against measurements. The runs have no spin, and for such a Ti cases with and without spin compare poorly.", "RPBE": -6.05, "PBEsol": -5.8}, {"member": "TiCl4", "note": "2p3/2 of Ti in TiCl4, bonded to 4 Cl, and to Rh of the surface; counted from free TiCl4's Ti bonded to 4 Cl; its own record has a doubt; its sort is unchecked against measurements. The runs have no spin, and for such a Ti cases with and without spin compare poorly.", "RPBE": -4.8, "PBEsol": -4.47}, {"member": "TiBr4", "note": "2p3/2 of Ti in TiBr4, bonded to 4 Br, and to 4 Rh of the surface; counted from free TiBr4's Ti bonded to 4 Br; its own record has a doubt; its sort is unchecked against measurements. The runs have no spin, and for such a Ti cases with and without spin compare poorly.", "RPBE": -4.15, "PBEsol": -3.86}, {"member": "TiI4", "note": "The runs have no spin, and for such a Ti cases with and without spin compare poorly.", "RPBE": -3.38, "PBEsol": -3.11}, {"member": "Ti(OMe)4", "note": "2p3/2 of Ti in Ti(OMe)4, bonded to 4 O, and to Rh of the surface; counted from free Ti(OMe)4's Ti bonded to 4 O; its own record has a doubt; its sort is unchecked against measurements. The runs have no spin, and for such a Ti cases with and without spin compare poorly.", "RPBE": -2.08, "PBEsol": -1.77}]}, {"quantity": "shift from the substrate's own line, of a surface atom that the species has changed, in eV", "methods_and_checks": ["Plane-wave PAW DFT in VASP 6.6.1, as the difference of total energies with and without a core hole, corrected on a surface for the hole's periodic images. Each functional takes the same structure, which r²SCAN+rVV10 in our DFT code relaxed, mostly from a learned potential's proposal. Each element's binding energies are tied to one measured line, so the functionals' agreement on their size shows little, and it's their changes between members that test them. The runs have a frozen core, and on our test molecules r²SCAN's 2p shifts of Al, Si, P and S were on average 6 to 7% larger than all-electron PySCF's, by up to 0.6 eV, and some metals' were off by as large a share or more. A small shift whose initial- and final-state parts nearly cancel can be off by a larger one. A member with unlike atoms of an element gives the sort that its note names. Unless the quantity names an element, that atom can be of another element from one member to the next, as the one that binds comes first. Outside metals each face has its own zero, its vacuum level, so a change of binding energy between faces includes that of their potentials, and spectra wouldn't show it as it stands. Members can differ in their site and coverage, and their own records have the known errors."], "members": [{"member": "TiF4", "note": "3d5/2 of surface Rh bonded to 9 Rh, and to F of the species; its sort is unchecked against measurements", "r²SCAN": -0.25, "RPBE": -0.28, "PBEsol": -0.26}, {"member": "TiCl4", "note": "3d5/2 of surface Rh bonded to 9 Rh, and to Ti of the species; its sort is unchecked against measurements", "r²SCAN": 0.2, "RPBE": 0.15, "PBEsol": 0.1}, {"member": "TiBr4", "note": "3d5/2 of surface Rh bonded to 9 Rh, and to Ti and Br of the species; its own record has a doubt; its sort is unchecked against measurements", "r²SCAN": -0.03, "RPBE": -0.04, "PBEsol": -0.07}, {"member": "TiI4", "note": "3d5/2 of surface Rh bonded to 9 Rh, and to I and Ti of the species; its own record has a doubt; its sort is unchecked against measurements", "r²SCAN": -0.33, "RPBE": -0.33, "PBEsol": -0.33}, {"member": "Ti(OMe)4", "note": "3d5/2 of surface Rh bonded to 9 Rh, and to O of the species; its sort is unchecked against measurements", "r²SCAN": -0.09, "RPBE": -0.12, "PBEsol": -0.11}], "agreement": {"margin": 0.1, "all methods": {"on_each_member's_sign": {"agree": 2, "disagree": 0, "too_close_to_tell": 3}, "on_each_pair's_order": {"agree": 8, "disagree": 0, "too_close_to_tell": 2}}, "RPBE against r²SCAN": {"on_each_member's_sign": {"agree": 3, "disagree": 0, "too_close_to_tell": 2}, "on_each_pair's_order": {"agree": 8, "disagree": 0, "too_close_to_tell": 2}, "mean_difference": -0.024, "mean_absolute_difference_as_percent_of_the_mean_size": 13.3, "mean_absolute_difference_in_changes_between_members_as_percent_of_their_mean_size": 9.4}, "PBEsol against r²SCAN": {"on_each_member's_sign": {"agree": 2, "disagree": 0, "too_close_to_tell": 3}, "on_each_pair's_order": {"agree": 8, "disagree": 0, "too_close_to_tell": 2}, "mean_difference": -0.034, "mean_absolute_difference_as_percent_of_the_mean_size": 18.9, "mean_absolute_difference_in_changes_between_members_as_percent_of_their_mean_size": 18.0}}}]}